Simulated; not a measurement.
{"formula": "AsSeS", "space_group": "P2_1", "property": "Seebeck coefficient against doping and temperature", "of": {"carriers": "holes"}, "method": {"name": "Boltzmann equation at a constant relaxation time, on HSE06's bands with spin–orbit coupling, as our own script fitted them to its levels and r²SCAN's", "program": "The DFT code and BoltzTraP2 26.3.1", "known_error": "In our only tests with gaps over 1 eV in r²SCAN, on three oxides and TiCoSb, whose gaps reach 2.2 eV, it fell short of all 14 measured coefficients, typically by a third."}, "notes": ["Each mass is that of one parabolic band with as many holes and the same conductivity or Seebeck coefficient.", "The values without an axis are for grains of all orientations side by side. In so low a symmetry the axes are the conductivity's principal ones, which are found anew at each doping and temperature.", "While one sign of carrier conducts, the coefficient depends on how the relaxation time changes with energy, and not on its length. The second set of values has scattering in proportion to the density of states, which in doped crystals missed measurements by more, nearly always falling short, and sometimes had the wrong sign.", "The highest power factor is sought among the dopings of 10¹⁷ to 10²¹ per cm³ that give the coefficient the carriers' own sign, and leave the Fermi level within 0.5 eV of the gap.", "Doping only moves the Fermi level in the static crystal's bands, which is crude at 10²¹ per cm³. Phonon drag and polarons are left out, and whether the crystal can be so doped or so heated isn't calculated.", "The remaining notes are on the crystal's structure and ground state.", "The gap in r²SCAN+rVV10 is typically 20 to 30% too narrow, by our tests."], "caution": "The crystal's structure or ground state is in some doubt; see the notes after the results.", "structure": {"cell": {"a": 6.556, "b": 7.584, "c": 6.626, "beta": 103.28}, "sites": [["As", "2a", 0.2211, 0, 0.3052], ["As", "2a", 0.2375, 0.5078, 0.1132], ["Se", "2a", 0.1043, 0.4035, 0.6061], ["Se", "2a", 0.3041, 0.6287, 0.7955], ["S", "2a", 0.1144, 0.0592, 0.9633], ["S", "2a", 0.3796, 0.7331, 0.324]], "relaxed_in": "r²SCAN+rVV10", "starting_structure": "a calculated one from the Alexandria database"}, "values": {"net_doping_per_cm3": [1e+18, 1e+19, 1e+20, 1e+21], "seebeck_coefficient_microvolt_per_K": {"300 K": [514, 321, 163, 56], "600 K": [645, 448, 260, 98], "900 K": [703, 505, 310, 129]}, "seebeck_coefficient_with_scattering_by_density_of_states_microvolt_per_K": {"300 K": [432, 236, 68, 36], "600 K": [545, 348, 164, 53], "900 K": [617, 420, 228, 76]}, "seebeck_coefficient_by_axis_microvolt_per_K": {"best conducting": {"300 K": [523, 330, 172, 57], "600 K": [651, 453, 264, 92], "900 K": [700, 502, 306, 118]}, "second": {"300 K": [500, 306, 147, 46], "600 K": [629, 432, 245, 109], "900 K": [707, 509, 316, 156]}, "third": {"300 K": [490, 295, 132, 70], "600 K": [631, 434, 252, 125], "900 K": [717, 519, 327, 165]}}, "conductivity_over_relaxation_time_1e18_per_ohm_m_s": {"300 K": [0.033, 0.33, 2.9, 21], "600 K": [0.025, 0.25, 2.4, 19], "900 K": [0.021, 0.21, 2.0, 17]}, "conductivity_over_relaxation_time_by_axis_1e18_per_ohm_m_s": {"best conducting": {"300 K": [0.067, 0.67, 6.2, 49], "600 K": [0.055, 0.55, 5.3, 43], "900 K": [0.046, 0.46, 4.4, 36]}, "second": {"300 K": [0.019, 0.18, 1.5, 8.1], "600 K": [0.012, 0.12, 1.1, 7.9], "900 K": [0.0098, 0.098, 0.94, 7.8]}, "third": {"300 K": [0.013, 0.13, 0.99, 5.6], "600 K": [0.0082, 0.081, 0.74, 5.7], "900 K": [0.0067, 0.067, 0.65, 5.7]}}, "undoped_seebeck_coefficient_microvolt_per_K": {"900 K": 6}, "undoped_seebeck_coefficient_with_scattering_by_density_of_states_microvolt_per_K": {"900 K": 250}, "undoped_seebeck_coefficient_by_axis_microvolt_per_K": {"best conducting": {"900 K": 345}, "second": {"900 K": -426}, "third": {"900 K": -505}}, "undoped_conductivity_over_relaxation_time_1e18_per_ohm_m_s": {"900 K": 7.3e-05}, "undoped_conductivity_over_relaxation_time_by_axis_1e18_per_ohm_m_s": {"best conducting": {"900 K": 0.00013}, "second": {"900 K": 5.3e-05}, "third": {"900 K": 3.9e-05}}, "undoped_carriers_of_each_sign_per_cm3": {"900 K": 1800000000000000.0}, "fermi_level_below_the_valence_band_top_eV": {"300 K": [-0.09, -0.03, 0.05, 0.19], "600 K": [-0.25, -0.13, 0.0, 0.18], "900 K": [-0.44, -0.26, -0.08, 0.15]}, "conductivity_mass_in_electron_masses": {"300 K": [0.85, 0.87, 0.97, 1.3], "600 K": [1.1, 1.1, 1.2, 1.5], "900 K": [1.4, 1.4, 1.4, 1.7]}, "seebeck_mass_in_electron_masses": {"300 K": [1.2, 1.2, 1.5, 1.9], "600 K": [1.6, 1.6, 1.7, 1.8], "900 K": [1.7, 1.7, 1.7, 1.7]}, "highest_power_factor_over_relaxation_time_1e10_W_per_m_K2_s": {"300 K": 9.8, "600 K": 22, "900 K": 30}, "doping_at_that_power_factor_per_cm3": {"300 K": 4e+20, "600 K": 4e+20, "900 K": 6e+20}, "seebeck_coefficient_at_that_power_factor_microvolt_per_K": {"300 K": 102, "600 K": 155, "900 K": 172}, "gap_of_these_bands_eV": 1.9}, "ground_state": {"method": "r²SCAN+rVV10", "program": "dft", "energy_above_hull_meV_per_atom": 82, "magnetic_order": "none"}, "notes_on_the_results": {"notes": ["The bands are r²SCAN's, corrected by a fit to HSE06's own levels at 36 k-points. Near the edges the fit misses a point that is left out of it by about 4 meV, on average.", "The bands have a gap of 1.90 eV, against a gap of 1.34 eV in r²SCAN with spin–orbit coupling.", "Within 0.3 eV of their top, the valence bands have maxima at a point near k = (0, 0.33, 0) (2 valleys, in one spin–orbit branch). Here k is in the reciprocal axes of the conventional cell. Valleys with a barrier of under 15 meV between them count as one. Where the coupling parts the spins, a valley that is named for a point may lie beside it. Where two bands cross, the interpolation can make the crossing look like a valley.", "The sums count the calculated bands' states within 1.2 eV of the band edges, with BoltzTraP2's limit on the Fermi function's argument (fd._FD_XMAX) set to 60. For the second set, our script finds the mean squared velocity at each energy in bins of 0.005 meV, on up to eight randomly shifted k-meshes.", "BoltzTraP2 interpolated the bands from 436 k-points that symmetry leaves distinct, and misses further points near the edges by about 2 meV. As a check, the sums were repeated with those further points in the interpolation, with other random shifts. That changes the given tables of Seebeck coefficients and conductivities by 1% or less, with a coefficient's size taken as at least 86 μV/K and at most 500.", "The undoped values hang on the gap, and the coefficient above all on the assumption that electrons and holes have the same relaxation time. At 900 K they hold only for a perfect crystal, since a real one's defects can outnumber so few carriers. At 300 and 600 K so few carriers cross the gap that they aren't given.", "The remaining notes are on the crystal's structure and ground state.", "The crystal's relaxation moved far from the starting structure."]}, "run_times": {"this_property": ["r²SCAN single point, 2 runs (12 atoms): 13 s (36 k-points) and 33 s (126 k-points) on 4 vCPUs (AMD EPYC).", "r²SCAN single point with band energies (12 atoms, 36 k-points, bands at 77 k-points): 13 s on 16 vCPUs (AMD EPYC).", "r²SCAN single point with band energies, 2 runs (12 atoms, 36 k-points): 19 s (bands at 38 k-points) and 21 s (bands at 39 k-points) on 4 vCPUs (AMD EPYC).", "r²SCAN+SOC single point with band energies, 9 runs (12 atoms, 36 k-points): from 17 s (bands at 6 k-points) to 1.7 min (bands at 97 k-points) on 16 vCPUs (AMD EPYC), summing to 7.4 min.", "Gaussian-process model of a hybrid's correction to the bands, 3 runs: 2 to 3 s each on 4 vCPUs (AMD EPYC), summing to 8 s.", "HSE06+SOC single point with band energies, 2 runs (12 atoms, 12 k-points, light settings): 3.8 min (bands at 12 k-points) and 5.3 min (bands at 18 k-points) on 16 vCPUs (AMD EPYC).", "BoltzTraP2, band interpolation and Boltzmann transport, 2 runs (12 atoms, 20 bands): 22 s (476 irreducible k-points) and 24 s (436 irreducible k-points) on 4 vCPUs (AMD EPYC).", "BoltzTraP2, band interpolation and search for valleys (12 atoms, 20 bands, 436 irreducible k-points): 3 s on 4 vCPUs (AMD EPYC).", "Together these used 4.6 vCPU-hours."]}}